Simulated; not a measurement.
{"formula": "Ta12MoO33", "space_group": "C2", "property": "Bader charges", "method": {"name": "r²SCAN, with Bader's analysis of the density", "program": "our DFT code", "known_error": "In our tests on over 100 crystals, our DFT code's and VASP's mean charges of an element differed by 0.01 e in the median, and by about 0.3 e at most, in perchlorates, where our DFT code's match a calculation with all the electrons."}, "notes": ["Sites are numbered by element in the order of the structure's list, and are given only where an element's atoms differ by 0.05 e or more.", "A Bader charge is not an oxidation state: in a salt it's usually smaller, and in an alloy it also counts how the atoms share the space.", "Our own script averages the atoms' charges, and gives any maximum of the density on a bond between two like atoms of a non-metal or metalloid to those atoms.", "The values leave out spin–orbit coupling.", "The remaining notes are on the crystal's structure and ground state.", "The gap in r²SCAN is typically 20 to 30% too narrow, by our tests."], "structure": {"cell": {"a": 22.381, "b": 3.821, "c": 17.799, "beta": 123.43}, "sites": [["Ta", "4c", 0.035, 0.0015, 0.2862], ["Ta", "4c", 0.0831, 0, 0.6192], ["Ta", "4c", 0.1305, 0.504, 0.2322], ["Ta", "4c", 0.1337, 0.9953, 0.955], ["Ta", "4c", 0.2016, 0.0007, 0.5263], ["Ta", "4c", 0.2474, 0.4982, 0.1372], ["Mo", "2a", 0, 0.2481, 0], ["O", "2b", 0, -0.0002, 0.5], ["O", "4c", 0.0241, 0.0008, 0.6738], ["O", "4c", 0.0337, 0.5005, 0.0982], ["O", "4c", 0.049, -0.0001, 0.8442], ["O", "4c", 0.0504, 0.5015, 0.2696], ["O", "4c", 0.0719, 0.999, 0.0135], ["O", "4c", 0.0898, 0.5, 0.6311], ["O", "4c", 0.1058, 0.002, 0.2307], ["O", "4c", 0.1225, 0.0011, 0.4029], ["O", "4c", 0.1472, 0.0004, 0.5739], ["O", "4c", 0.1492, 0.4976, 0.9905], ["O", "4c", 0.1751, -0.0009, 0.7498], ["O", "4c", 0.1786, 0.4992, 0.1748], ["O", "4c", 0.1969, -0.0015, 0.9183], ["O", "4c", 0.2074, 0.501, 0.3491], ["O", "4c", 0.2218, 0.5008, 0.5189], ["O", "4c", 0.2233, -0.0019, 0.1013]], "relaxed_in": "r²SCAN", "starting_structure": "a calculated one from the Materials Project"}, "values": {"mean_charges_e": {"Ta": 3.05, "Mo": 2.78, "O": -1.19}, "charges_of_unlike_sites_e": {"Ta1": 3.05, "Ta2": 3.12, "Ta3": 3.03, "Ta4": 3.03, "Ta5": 3.06, "Ta6": 3.04, "O1": -1.19, "O2": -1.16, "O3": -1.05, "O4": -1.19, "O5": -1.28, "O6": -1.06, "O7": -1.19, "O8": -1.28, "O9": -1.2, "O10": -1.17, "O11": -1.28, "O12": -1.14, "O13": -1.19, "O14": -1.19, "O15": -1.17, "O16": -1.28, "O17": -1.28}, "mean_basin_volumes_Å3": {"Ta": 9.4, "Mo": 10.3, "O": 15.1}}, "ground_state": {"method": "r²SCAN", "program": "our DFT code", "energy_above_hull_meV_per_atom": 0, "magnetic_order": "none"}, "notes_on_the_results": {"notes": ["The basins leave out 2% of the cell, where the density is under 0.001 electrons per bohr³."]}, "run_times": {"this_property": ["Our DFT code, r²SCAN single point with Bader charges (46 atoms, 80 k-points): 59 s on 16 vCPUs (AMD EPYC)."]}}